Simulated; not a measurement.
{"formula": "ErP5O14", "space_group": "Pnma", "property": "refractive index and optical absorption", "method": {"name": "r²SCAN by independent particles, moved to HSE06's gap, without excitons, local fields, phonons or spin–orbit coupling", "program": "our DFT code", "known_error": "We have no test with 4f electrons held in the core, and in our tests on 54 other crystals with direct gaps over 1.2 eV, it missed the refractive index measured below the gap by 3% on average."}, "notes": ["The 4f electrons of Er are held in the core, so every transition from or to them is missing, and the real crystal can absorb light below these onsets.", "The onsets share the error of HSE06's gap. In our tests on 19 crystals other than halides to which it gave over 6 eV, HSE06 missed the measured gap, mostly an edge of absorption, by 0.65 eV on average, and was usually too narrow.", "The remaining notes are on the crystal's structure and ground state.", "Er is calculated as trivalent, with its 4f electrons held in the core, so their moment and levels are left out. Its PAW file is pslibrary's, regenerated with an added f projector that was set by agreement with VASP.", "The gap in r²SCAN is usually too narrow, but the 4f levels that are left out, above all Pr's and Tb's, can really lie inside a wide gap, and make the real one narrower still."], "values": {"refractive_index_at_long_wavelengths": 1.61, "electronic_permittivity": 2.6, "refractive_index_at_589_nm": 1.62, "refractive_index_at_589_nm_by_polarisation": {"along a": 1.62, "along b": 1.62, "along c": 1.64}, "birefringence_at_long_wavelengths": 0.022, "birefringence_at_589_nm": 0.023, "abbe_number": 82, "onset_of_direct_absorption_at_1_per_μm_eV": 8.25, "onset_above_band_gap_eV": 0.58, "onset_of_direct_absorption_at_10_per_μm_eV": 8.92, "direct_absorption_at_589_nm_per_μm": 0, "efficiency_of_an_ideal_solar_cell_0.5_μm_thick_by_direct_absorption_percent": 0.0}, "structure": {"cell": {"a": 8.698, "b": 12.67, "c": 8.932}, "sites": [["Er", "4c", 0.0195, 0.25, 0.0564], ["P", "4c", 0.4276, 0.25, 0.0074], ["P", "8d", 0.0089, 0.5818, 0.2974], ["P", "8d", 0.2429, 0.5697, 0.7736], ["O", "4c", 0.2709, 0.25, 0.9419], ["O", "4c", 0.4593, 0.25, 0.1691], ["O", "8d", 0.0056, 0.6357, 0.1525], ["O", "8d", 0.0256, 0.1529, 0.5638], ["O", "8d", 0.112, 0.5079, 0.6799], ["O", "8d", 0.1561, 0.1193, 0.1607], ["O", "8d", 0.1658, 0.5296, 0.3438], ["O", "8d", 0.1731, 0.6293, 0.898]], "relaxed_in": "r²SCAN", "starting_structure": "a calculated one from the Materials Project"}, "ground_state": {"method": "r²SCAN", "program": "our DFT code", "energy_above_hull_meV_per_atom": 0, "magnetic_order_without_4f_moments": "none"}, "notes_on_the_results": {"notes": ["Every transition is moved up by 1.20 eV, which makes the least direct gap 7.66 eV, as in HSE06. That is also its band gap.", "The transition across r²SCAN's least direct gap, at Γ, is forbidden or nearly so: its Kane energy 2|p|²/m is under 0.01 eV. The first transition at that point whose mean Kane energy is 1 eV or more lies 0.59 eV higher.", "Direct absorption that is under 1 per μm, but can still matter in a thick piece, begins at the least direct gap of 7.66 eV.", "Some polarisation reaches 1 per μm at 8.13 eV, and at 8.39 eV all of them do, a spread of 0.26 eV. By axis, it is first reached at 8.13 eV along a, 8.27 eV along b and 8.39 eV along c.", "Up to 15 eV, the mean ε₂, smoothed by 0.1 eV, has a peak of 3.2 at 11.7 eV."]}, "run_times": {"this_property": ["Our DFT code, HSE06 single point with band energies (80 atoms, 8 k-points, bands at 4 k-points): 11 min on 32 vCPUs (Intel Xeon).", "Our DFT code, r²SCAN single point with independent-particle optics (80 atoms, 24 k-points, 12-point k-mesh for the optics, 493 bands, k·p interpolation between the k-points): 4.2 min on 16 vCPUs (Intel Xeon).", "Our DFT code, r²SCAN single point with independent-particle optics (80 atoms, 24 k-points, 1 k-point for the optics, 173 empty bands): 1.7 min on 16 vCPUs (Intel Xeon).", "Together these used 7.5 vCPU-hours."]}}